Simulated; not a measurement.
{"formula": "KNa2CrBr6", "space_group": "R3", "property": "band gap", "method": {"name": "HSE06, without phonons or spin–orbit coupling", "program": "dft", "known_error": "In our tests on 44 magnetic insulators of 3d metals, HSE06 missed the measured gap, mostly an edge of absorption, by 0.7 eV on average, and was usually too wide."}, "notes": ["Excitations within a partly filled d shell can absorb light far below this gap.", "Coordinates of k are in the reciprocal axes of the conventional cell.", "The remaining notes are on the crystal's structure and ground state.", "r²SCAN+U+rVV10 can choose the wrong magnetic order, or give one to a crystal that really has none."], "values": {"band_gap_eV": 3.29, "gap_type": "direct", "valence_top_at": "zone-boundary point k = (0, 0.5, 1)", "conduction_bottom_at": "zone-boundary point k = (0, 0.5, 1)", "least_direct_gap_eV": 3.29, "sizes_of_the_largest_moments_within_atomic_spheres_μB": {"Cr": 2.94}}, "structure": {"cell": {"a": 7.216, "c": 19.573}, "sites": [["K", "3a", 0, 0, 0], ["Na", "3a", 0, 0, 0.1884], ["Na", "3a", 0, 0, 0.7061], ["Cr", "3a", 0, 0, 0.5139], ["Br", "9b", 0.0447, 0.3722, 0.1072], ["Br", "9b", 0.0665, 0.6906, 0.2582]], "relaxed_in": "r²SCAN+U+rVV10 (U = 1 eV on Cr)", "starting_structure": "a calculated one from the Alexandria database"}, "ground_state": {"method": "r²SCAN+U+rVV10", "program": "dft", "energy_above_hull_meV_per_atom": 54, "band_gap_eV": 2.34, "magnetic_order": "ferromagnetic"}, "notes_on_the_results": {"notes": ["Both edges belong to the majority spin.", "The valence bands are as high at Γ, to within 0.01 eV.", "The remaining notes are on the crystal's structure and ground state.", "The spins lie 7.2 Å or more apart and hardly couple, so they would be paramagnetic at all but the lowest temperatures."]}, "run_times": {"this_property": ["HSE06 single point with band energies (10 atoms, 3×3×3 k-mesh, bands at 4 k-points, spin-polarised): 20 s on 16 vCPUs (AMD EPYC)."]}}